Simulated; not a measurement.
{"formula": "Cs2CaCu2Cl6", "space_group": "C2/m", "property": "relaxed structure and formation energy", "method": {"name": "r²SCAN+rVV10", "program": "dft"}, "notes": ["The hull is built from a list of measured and predicted phases of these elements, in the same method. Most of those were relaxed by a learned potential and then loosely by DFT, which in a few left the potential's cell as it was.", "In our tests the cohesive energies of 22 transition metals missed by 0.4 eV per atom on average, and a compound carries its elements' errors in proportion.", "A label such as Cl1 counts that element's sites, in the structure's order.", "The formation energy is relative to bcc Cs, fcc Ca, fcc Cu and Cl₂ molecules.", "Our list of phases has no other structure of this formula, so none was compared.", "r²SCAN binds monovalent Cu in halides too weakly against divalent Cu and the metal, by 0.3 to 0.5 eV for each Cu atom in our tests against measurement. So it makes the real CuCl, CuBr and CuI unstable, and halides with less Cu too stable.", "r²SCAN+rVV10 puts Cu's and Ag's filled d levels too high, so such a compound's gap is typically 1 to 2 eV too narrow, and can close."], "structure": {"cell": {"a": 12.938, "b": 7.467, "c": 7.565, "beta": 122.29}, "sites": [["Cs", "4i", 0.2383, 0, 0.7202], ["Ca", "2a", 0, 0, 0], ["Cu", "4i", 0.4377, 0, 0.2965], ["Cl", "4i", 0.2465, 0, 0.2224], ["Cl", "8j", 0.0193, 0.2457, 0.2759]], "relaxed_in": "r²SCAN+rVV10", "before_relaxation": {"source": "a calculated one from the Alexandria database", "space_group": "C2/m", "cell": {"a": 13.087, "b": 7.531, "c": 7.903, "beta": 120.94}, "sites": [["Cs", "4i", 0.2283, 0, 0.7071], ["Ca", "2a", 0, 0, 0], ["Cu", "4i", 0.4378, 0, 0.2772], ["Cl", "4i", 0.2444, 0, 0.1884], ["Cl", "8j", 0.0268, 0.2457, 0.2764]]}}, "values": {"formation_energy_eV_per_atom": -1.861, "energy_above_hull_meV_per_atom": 38, "cohesive_energy_eV_per_atom": 3.67, "band_gap_eV": 2.91, "gap_is_direct": false, "least_direct_gap_eV": 2.97, "density_g_per_cm3": 3.47, "volume_Å3_per_atom": 28.08, "magnetic_order": "none", "dimensions_of_bonding": 3, "is_polar": false, "nearest_neighbours_Å": {"Cu–Cl": 2.22, "Ca–Cl": 2.69, "Cs–Cl": 3.54}, "neighbours": {"Cs": "10 Cl at 3.54 to 3.82 Å and 1 Cu at 3.69 Å [2 more Cl at 4.26 Å]", "Ca": "6 Cl (4 at 2.69 and 2 at 2.70 Å) [CaCl₆ octahedron, angles 86 to 94°]", "Cu": "3 Cl (2 at 2.22 and 1 at 2.23 Å) and 1 Cu at 2.60 Å [CuCl₃ trigonal plane]", "Cl1": "1 Cu at 2.23 Å, 1 Ca at 2.70 Å and 4 Cs (1 at 3.74, 2 at 3.75 and 1 at 3.82 Å)", "Cl2": "1 Cu at 2.22 Å, 1 Ca at 2.69 Å and 3 Cs (1 at 3.54, 1 at 3.65 and 1 at 3.82 Å)"}, "lowest_mixture_of_other_formulas": [{"formula": "CsCu2Cl3", "space_group": "P-1", "share_of_atoms": 0.545, "formation_energy_eV_per_atom": -1.24, "structure_is_by_analogy": true}, {"formula": "CsCaCl3", "space_group": "Pm-3m", "share_of_atoms": 0.455, "formation_energy_eV_per_atom": -2.691, "structure_is_from": "the Materials Project"}], "energy_above_that_mixture_meV_per_atom": 38}, "notes_on_the_results": {"notes": ["DFT reaches this structure both by itself and after a learned potential has taken the relaxation's first steps. No distortion of lower symmetry was looked for, except any that an order of spins or orbitals brings, so the crystal may be unstable against one.", "Through its 6 Cl, Ca shares corners with 6 Cu. Through its 3 Cl, Cu shares corners with 3 Ca. That count leaves out Cs.", "The CsCu₂Cl₃ in the mixture lies 31 meV per atom below a measured form, which is in space group Cmcm (COD 7246301).", "No moments survive from a start with parallel spins.", "The band gap is indirect, from the zone-boundary point k = (0, 0, 0.5) to Γ. The least direct gap lies at Γ. Here k is in the reciprocal axes of the conventional cell."], "on_the_method": {"known_error": "On compounds with a large volume per atom in our tests, it missed measured formation enthalpies by 0.06 eV per atom and volumes by 1.7% on average. Its competing phases and elements may have used any of our builds. Put on one zero, their energies agreed within 0.13 meV per atom in nine of ten, but about one magnetic run in fifty ended in another state."}}, "run_times": {"relaxation_and_ground_state": ["The learned potential PET-MAD, first guess at the structure, which DFT may not use (11 atoms): 12 s on 4 vCPUs (Intel Xeon).", "r²SCAN+rVV10 single point, 2 runs (11 atoms, 3×3×3 k-mesh, spin-polarised): 19 to 20 s each on 4 vCPUs (Intel Xeon).", "r²SCAN+rVV10 single point (11 atoms, 5×5×5 k-mesh): 10 s on 16 vCPUs (Intel Xeon).", "r²SCAN+rVV10 relaxation, 2 runs (11 atoms, 3×3×3 k-mesh): 11 s (5 steps) and 13 s (6 steps) on 16 vCPUs (Intel Xeon).", "r²SCAN+rVV10 single point with band energies (11 atoms, 3×3×3 k-mesh, bands at 85 k-points): 11 s on 16 vCPUs (Intel Xeon).", "r²SCAN+rVV10 single point with band energies (11 atoms, 3×3×3 k-mesh, bands at 21 k-points): 18 s on 4 vCPUs (Intel Xeon).", "Together these used 17 vCPU-minutes."]}}